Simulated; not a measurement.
{"material": "amorphous SiO₂/largely crystalline HfO₂ with an oxide layer of 75% Sm and 25% Ga", "family": "dipole layers between amorphous silica and largely crystalline hafnia", "design": {"dopant": "Sm", "codopant": "Ga", "share": 25}, "added_cations_1e14_per_cm2": {"Ga": 1.81, "Sm": 5.44}, "method": "Learned potentials made this structure. NEP89 quenched the two films, and PET-MAD relaxed them, and then, with every mass set to 25 u, melted the middle of the stack at 5000 K, held it at 3200 K for 4.5 ps, cooled it to 1400 K in 9 ps and then to 100 K, and relaxed it. r²SCAN in our DFT code at 500 eV (PAW, Γ point, dipole correction) then relaxed it for up to 12 steps, towards 0.12 eV/Å. Atoms tagged 0 stayed where the potentials put them, and those tagged 2 moved as one body. The undoped stacks' and crystalline oxides' values were calculated beforehand in our DFT code, with the same PAW files. A threshold shift is the vacuum step of a blank, which is the same stack with a layer of HfO₂, less this stack's. The learned potential is poor for open 4f shells, so it melted Y in place of Sm, and only the DFT relaxation tells the two apart. There Sm is trivalent, with its 4f electrons held in the core, so their levels are left out of the gap.", "check_against_measurements": "This method missed its check: for six elements, differences between mean shifts were 0.32 V off, where 0.25 was allowed and predicting no change gives 0.44. That supports a large change's direction, and not its size. The other quantities are unchecked. No measured shift was compared for Ga. No measured shift was compared for Sm.", "limits": "There is no silicon channel, gate metal or fixed charge, and the layer was put at the interface by hand. The potentials have no explicit long-range electrostatics. PET-MAD's energies favour large dipoles more than r²SCAN's do, so it probably exaggerates differences between layers. The slab's free faces can set its gap. The melt's height is fixed by an assumed volume for each oxide, which the added thickness mostly repeats.", "note": "This is one small glass. Its step scatters from glass to glass by 0.6 to 1.2 V, depending on the layer, so only the mean of many is a prediction. A state's shares are as our DFT code divides it among the atoms, and another division would give other shares.", "caution": "Some of these results are doubtful; see the notes after them.", "zero_of_the_shifts": "The blank only adds HfO₂ to HfO₂, which should shift nothing, yet its vacuum step lies 0.26 ± 0.05 V from that of the stack with no layer, for an unknown cause. So the zero of these shifts is unsure by about that much, and those from the blank were mostly more negative than the measured ones.", "threshold_shift_of_all_cells_V": {"mean": -0.354, "standard_error": 0.072, "cells": 126, "mean_from_the_stack_with_no_layer": -0.102}, "r2SCAN": {"vacuum_step_hafnia_less_silica_eV": -0.293, "slab_gap_eV": 4.218, "highest_filled_state_shares": {"Si": 0.0, "O": 0.95, "Hf": 0.05, "Ga": 0.0, "Sm": 0.0}, "lowest_empty_state_shares": {"Si": 0.09, "O": 0.66, "Hf": 0.09, "Ga": 0.04, "Sm": 0.12}, "threshold_shift_V": -1.308, "largest_force_left_eV_per_angstrom": 0.045, "dopants": {"Ga": {"effective_coordination_number": 3.86, "oxygen_bond_angstrom": 1.845, "share_of_its_oxygens_on_Si": 0.5, "share_of_its_oxygens_on_Hf": 0.38}, "Sm": {"effective_coordination_number": 5.86, "oxygen_bond_angstrom": 2.358, "share_of_its_oxygens_on_Si": 0.57, "share_of_its_oxygens_on_Hf": 0.63}}, "Si_O_Si_bridges": 40, "oxygens_on_one_Si": 16, "O_O_bonds": 0}, "structure_from_the_learned_potentials": {"cell_angstrom": [10.5, 10.5, 29.0], "elements": "Si Si Si Si O Si O O O O O O O O Si O Si O O O O Si Si O Si O Si Si O Si O Si O O Si O O Si Si O Si O O O Si O Si O O O O O O O O Si O O O Si O O O O O O Si O O O Si O O O O Hf Hf Hf O O Hf O Hf O Hf O O Hf O O Hf Hf O O Hf Hf O O Hf Hf O O O O Hf O O Hf O Hf O O Hf O O O O O O O Hf O O O O Hf Hf O O O O O Hf Hf O O O O O O O O Hf Hf O O O Ga O O O Sm O O Sm O Sm Sm Sm Sm O Ga O O", "tags": "10110101010010101001100110010000001010010001110011011111001011010101111012222222211112211112212111111122111221212121221211121121221112221212222211111111111111111111", "positions_angstrom": [[9.518, 6.526, 15.864], [0.029, 0.477, 6.223], [4.875, 1.294, 10.817], [2.195, 2.207, 9.946], [0.359, 4.674, 5.584], [8.537, 2.937, 11.502], [9.82, 3.483, 7.606], [7.15, 3.18, 12.308], [0.684, 6.24, 7.793], [7.394, 7.066, 10.636], [0.181, 1.954, 5.571], [3.672, 9.9, 7.875], [9.958, 7.587, 10.04], [10.15, 7.222, 5.595], [4.409, 3.843, 9.483], [7.643, 7.976, 5.673], [10.31, 6.239, 9.204], [6.54, 6.491, 7.471], [8.519, 3.264, 5.303], [5.23, 8.02, 8.991], [0.717, 0.045, 12.441], [5.299, 6.483, 8.483], [2.772, 0.63, 7.274], [3.081, 2.74, 14.188], [8.535, 8.187, 10.685], [7.267, 3.893, 7.525], [9.726, 9.904, 8.744], [3.239, 4.293, 13.637], [4.418, 3.445, 7.974], [9.18, 8.419, 6.099], [9.658, 9.838, 5.424], [4.358, 3.107, 6.404], [4.987, 6.878, 5.392], [2.139, 1.494, 8.502], [1.441, 5.893, 11.772], [1.559, 10.446, 6.431], [7.656, 6.057, 13.236], [0.732, 6.16, 6.163], [6.57, 6.749, 5.882], [3.635, 9.048, 10.635], [3.713, 6.039, 6.055], [9.44, 8.628, 7.718], [3.912, 6.239, 7.659], [5.294, 2.813, 10.348], [4.442, 9.401, 9.263], [0.308, 6.553, 12.776], [8.556, 4.02, 8.48], [9.779, 0.637, 7.667], [5.184, 0.996, 12.336], [2.12, 4.586, 12.498], [2.232, 6.563, 5.662], [0.823, 2.172, 10.744], [5.171, 5.314, 9.666], [8.726, 8.602, 12.293], [8.3, 3.282, 9.892], [0.042, 0.785, 11.183], [7.074, 5.351, 5.232], [8.817, 5.601, 8.803], [9.066, 1.38, 11.535], [9.993, 3.36, 5.994], [0.792, 5.508, 10.316], [3.21, 1.326, 10.893], [3.708, 4.437, 5.707], [0.313, 10.318, 9.873], [3.584, 1.677, 6.315], [2.706, 6.911, 11.658], [7.146, 3.866, 5.9], [2.861, 3.7, 9.91], [5.331, 0.218, 9.694], [8.433, 9.573, 9.761], [3.818, 8.067, 11.956], [5.812, 2.971, 5.67], [6.144, 2.188, 18.775], [0.714, 6.717, 23.715], [7.718, 6.716, 23.708], [4.217, 0.098, 22.237], [5.966, 2.762, 23.338], [7.717, 0.1, 22.239], [5.966, 4.233, 21.945], [9.469, 6.761, 21.752], [9.466, 2.762, 23.345], [4.13, 0.295, 19.941], [7.109, 8.041, 13.683], [1.598, 4.522, 17.589], [1.716, 7.868, 17.353], [5.968, 6.76, 21.752], [9.467, 4.233, 21.954], [2.402, 3.326, 16.283], [4.382, 5.408, 20.07], [6.568, 10.306, 17.299], [5.966, 6.715, 19.632], [7.717, 5.347, 22.235], [7.713, 3.91, 23.765], [0.655, 4.786, 20.236], [0.717, 5.349, 22.241], [7.812, 0.319, 15.911], [8.602, 7.609, 15.063], [5.932, 5.585, 17.942], [0.708, 0.534, 16.504], [2.565, 1.422, 19.489], [1.613, 10.271, 14.932], [2.359, 1.617, 17.465], [2.463, 1.513, 21.755], [2.466, 9.486, 21.954], [9.323, 1.656, 19.543], [3.256, 3.289, 19.397], [5.903, 8.566, 19.241], [0.715, 0.1, 22.241], [5.968, 1.51, 21.755], [5.11, 3.783, 18.621], [2.463, 6.764, 21.757], [7.56, 2.259, 15.448], [4.217, 5.348, 22.236], [2.942, 5.117, 15.016], [4.218, 6.714, 23.711], [7.141, 9.97, 14.27], [9.466, 9.484, 21.949], [4.217, 3.907, 23.763], [3.262, 8.157, 16.066], [5.967, 9.482, 21.948], [6.075, 0.114, 19.156], [7.871, 0.333, 20.051], [7.737, 5.812, 20.06], [0.716, 1.467, 23.716], [9.604, 3.969, 12.137], [9.585, 5.579, 19.267], [2.466, 2.762, 23.341], [9.645, 10.118, 15.517], [7.715, 9.158, 23.765], [0.713, 9.16, 23.766], [0.647, 0.956, 19.923], [9.332, 1.228, 17.548], [2.326, 5.323, 19.279], [2.465, 8.012, 23.342], [4.217, 9.157, 23.765], [0.717, 3.91, 23.768], [9.207, 3.575, 18.841], [7.717, 1.467, 23.714], [0.71, 6.815, 18.819], [4.216, 1.465, 23.71], [2.467, 4.234, 21.952], [9.466, 1.513, 21.758], [5.967, 8.01, 23.338], [9.466, 8.011, 23.338], [0.55, 2.53, 15.805], [9.614, 5.112, 15.014], [0.433, 7.342, 15.873], [9.376, 5.4, 13.192], [5.296, 7.455, 12.285], [3.391, 8.961, 13.245], [4.797, 4.367, 13.176], [4.48, 6.26, 16.274], [4.363, 3.761, 16.808], [3.253, 6.69, 18.1], [5.798, 2.263, 13.957], [5.613, 7.763, 15.025], [2.819, 0.646, 13.314], [9.2, 3.406, 16.545], [6.308, 5.438, 11.745], [0.013, 8.92, 13.898], [1.287, 9.674, 17.86], [4.329, 9.171, 14.984], [9.073, 5.862, 17.291], [4.493, 0.471, 14.852]]}, "structure_after_r2SCAN": {"cell_angstrom": [10.5, 10.5, 29.0], "elements": "Si Si Si Si O Si O O O O O O O O Si O Si O O O O Si Si O Si O Si Si O Si O Si O O Si O O Si Si O Si O O O Si O Si O O O O O O O O Si O O O Si O O O O O O Si O O O Si O O O O Hf Hf Hf O O Hf O Hf O Hf O O Hf O O Hf Hf O O Hf Hf O O Hf Hf O O O O Hf O O Hf O Hf O O Hf O O O O O O O Hf O O O O Hf Hf O O O O O Hf Hf O O O O O O O O Hf Hf O O O Ga O O O Sm O O Sm O Sm Sm Sm Sm O Ga O O", "tags": "10110101010010101001100110010000001010010001110011011111001011010101111012222222211112211112212111111122111221212121221211121121221112221212222211111111111111111111", "positions_angstrom": [[9.594, 6.557, 15.851], [0.029, 0.477, 6.223], [4.937, 1.308, 10.779], [2.222, 2.225, 9.928], [0.359, 4.674, 5.584], [8.56, 2.929, 11.494], [9.82, 3.483, 7.606], [7.196, 3.152, 12.327], [0.684, 6.24, 7.793], [7.409, 7.09, 10.55], [0.181, 1.954, 5.571], [3.672, 9.9, 7.875], [9.976, 7.599, 10.013], [10.15, 7.222, 5.595], [4.414, 3.86, 9.474], [7.643, 7.976, 5.673], [10.315, 6.239, 9.198], [6.54, 6.491, 7.471], [8.519, 3.264, 5.303], [5.223, 8.028, 8.968], [0.733, 0.063, 12.4], [5.299, 6.483, 8.483], [2.772, 0.63, 7.274], [3.195, 2.758, 14.129], [8.544, 8.202, 10.644], [7.267, 3.893, 7.525], [9.726, 9.904, 8.744], [3.274, 4.325, 13.624], [4.418, 3.445, 7.974], [9.18, 8.419, 6.099], [9.658, 9.838, 5.424], [4.358, 3.107, 6.404], [4.987, 6.878, 5.392], [2.139, 1.494, 8.502], [1.531, 5.887, 11.705], [1.559, 10.446, 6.431], [7.776, 6.108, 13.195], [0.732, 6.16, 6.163], [6.57, 6.749, 5.882], [3.682, 9.105, 10.644], [3.713, 6.039, 6.055], [9.44, 8.628, 7.718], [3.912, 6.239, 7.659], [5.322, 2.855, 10.349], [4.47, 9.423, 9.251], [0.418, 6.55, 12.719], [8.556, 4.02, 8.48], [9.779, 0.637, 7.667], [5.235, 0.97, 12.286], [2.202, 4.578, 12.43], [2.232, 6.563, 5.662], [0.857, 2.172, 10.732], [5.165, 5.322, 9.642], [8.761, 8.615, 12.23], [8.28, 3.295, 9.892], [0.061, 0.789, 11.147], [7.074, 5.351, 5.232], [8.817, 5.601, 8.803], [9.088, 1.381, 11.482], [9.993, 3.36, 5.994], [0.82, 5.505, 10.28], [3.272, 1.35, 10.821], [3.708, 4.437, 5.707], [0.333, 10.302, 9.853], [3.584, 1.677, 6.315], [2.81, 6.879, 11.529], [7.146, 3.866, 5.9], [2.864, 3.724, 9.89], [5.377, 0.246, 9.633], [8.431, 9.599, 9.738], [3.873, 8.062, 11.921], [5.812, 2.971, 5.67], [6.212, 2.14, 18.68], [0.777, 6.721, 23.623], [7.78, 6.721, 23.616], [4.28, 0.102, 22.145], [6.029, 2.767, 23.246], [7.779, 0.104, 22.147], [6.029, 4.237, 21.853], [9.532, 6.766, 21.66], [9.528, 2.766, 23.252], [4.202, 0.254, 19.862], [7.197, 8.099, 13.645], [1.593, 4.457, 17.536], [1.814, 7.857, 17.373], [6.031, 6.765, 21.66], [9.53, 4.238, 21.862], [2.446, 3.3, 16.232], [4.444, 5.35, 19.989], [6.644, 10.272, 17.229], [6.013, 6.669, 19.547], [7.78, 5.352, 22.142], [7.775, 3.914, 23.673], [0.72, 4.767, 20.165], [0.78, 5.354, 22.148], [7.953, 0.293, 15.908], [8.664, 7.626, 15.05], [6.019, 5.497, 17.874], [0.813, 0.501, 16.489], [2.622, 1.344, 19.399], [1.713, 10.246, 14.918], [2.453, 1.596, 17.387], [2.526, 1.518, 21.663], [2.528, 9.49, 21.862], [9.378, 1.652, 19.499], [3.311, 3.226, 19.29], [5.97, 8.518, 19.137], [0.777, 0.104, 22.148], [6.031, 1.514, 21.662], [5.168, 3.719, 18.526], [2.526, 6.768, 21.664], [7.659, 2.223, 15.456], [4.279, 5.353, 22.144], [2.861, 5.106, 14.989], [4.281, 6.719, 23.618], [7.264, 10.02, 14.233], [9.528, 9.489, 21.856], [4.28, 3.912, 23.671], [3.318, 8.126, 16.035], [6.03, 9.486, 21.856], [6.14, 0.062, 19.08], [7.933, 0.31, 19.966], [7.786, 5.804, 19.987], [0.779, 1.472, 23.623], [9.635, 3.974, 12.092], [9.647, 5.594, 19.239], [2.529, 2.766, 23.248], [9.759, 10.043, 15.552], [7.778, 9.163, 23.673], [0.776, 9.164, 23.674], [0.702, 0.946, 19.856], [9.454, 1.215, 17.51], [2.393, 5.25, 19.218], [2.528, 8.017, 23.25], [4.28, 9.161, 23.672], [0.78, 3.914, 23.676], [9.262, 3.578, 18.836], [7.78, 1.471, 23.622], [0.785, 6.805, 18.787], [4.278, 1.47, 23.617], [2.529, 4.239, 21.859], [9.529, 1.517, 21.666], [6.03, 8.015, 23.246], [9.528, 8.015, 23.246], [0.662, 2.458, 15.686], [9.727, 5.169, 14.964], [0.512, 7.356, 15.895], [9.475, 5.416, 13.151], [5.369, 7.523, 12.236], [3.354, 8.871, 13.229], [4.846, 4.513, 13.273], [4.589, 6.2, 16.16], [4.449, 3.681, 16.688], [3.321, 6.614, 18.039], [5.82, 2.228, 14.06], [5.686, 7.816, 14.945], [2.859, 0.662, 13.214], [9.309, 3.429, 16.512], [6.375, 5.382, 11.723], [0.164, 8.848, 13.864], [1.479, 9.692, 17.878], [4.341, 9.145, 14.949], [9.127, 5.902, 17.266], [4.543, 0.428, 14.824]]}, "notes_on_the_results": {"known_limit": "Where our DFT code holds a lanthanide's 4f shell in the core, it uses pslibrary's PAW files with an added f projector. That projector was set by agreement with VASP, so a repeat in VASP isn't wholly independent. "}, "run_times": ["melt and quench of 2 cells with the learned potential PET-MAD, 64 runs (164 atoms): 3,313 to 5,301 s each on 4 vCPUs (AMD EPYC, Intel Xeon).", "r²SCAN relaxation in our DFT code, 128 runs (164 atoms): 157 to 1,051 s each on 16 vCPUs (AMD EPYC, Intel Xeon).", "HSE06 single point in our DFT code, 4 runs (164 atoms): 526 to 1,251 s each on 16 vCPUs (AMD EPYC, Intel Xeon)."]}